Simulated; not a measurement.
{"material": "amorphous SiO₂/largely crystalline HfO₂ with an oxide layer of La, at 3.6×10¹⁴ cations/cm²", "family": "thinner and thicker dipole layers between amorphous silica and largely crystalline hafnia", "design": {"dopant": "La", "codopant": null, "share": 50, "cations": 4}, "added_cations_1e14_per_cm2": {"La": 3.63}, "method": "Learned potentials made this structure. NEP89 quenched the two films, and PET-MAD relaxed them, and then, with every mass set to 25 u, melted the middle of the stack at 5000 K, held it at 3200 K for 4.5 ps, cooled it to 1400 K in 9 ps and then to 100 K, and relaxed it. r²SCAN at 500 eV (PAW, Γ point, dipole correction) then relaxed it for up to 12 steps, towards 0.12 eV/Å. Atoms tagged 0 stayed where the potentials put them, and those tagged 2 moved as one body. The undoped stacks' and crystalline oxides' values were calculated beforehand in the DFT code, with the same PAW files. A threshold shift is the vacuum step of a blank, which is the same stack with a layer of HfO₂, less this stack's. The blank's layer has as many cations as this one. What HSE06 adds to the blank is taken from a blank with eight. No cell was tested for whether bonds still join the silica to the hafnia.", "check_against_measurements": "At this dose the method failed its check. With La, Al and Y, mean shifts from the blank were 0.165 V off, where predicting no shift gives 0.166, though the three came out in the measured order. From the stack with no layer, which wasn't the check's zero, they were 0.05 V off. The measured values were interpolated or scaled from other doses, and the other elements and quantities are unchecked at this one. Measured with La alone, in other stacks: −55 mV for each 10¹⁴/cm² (Suarez-Segovia et al., IEEE Electron Device Letters), and −0.35 V from a cap of unknown dose (Sato et al., VLSI Symposium 2008).", "limits": "There is no silicon channel, gate metal or fixed charge, and the layer was put at the interface by hand. The potentials have no explicit long-range electrostatics. PET-MAD's energies favour large dipoles more than r²SCAN's do, so it probably exaggerates differences between layers. The slab's free faces can set its gap. The melt's height is fixed by an assumed volume for each oxide, which the added thickness mostly repeats.", "note": "This is one small glass. Its step scatters from glass to glass by 0.6 to 1.2 V, depending on the layer, so only the mean of many is a prediction. A state's shares are as the DFT code divides it among the atoms, and another division would give other shares.", "zero_of_the_shifts": "The blank only adds HfO₂ to HfO₂, which should shift nothing, yet its vacuum step lies 0.21 ± 0.05 V from that of the stack with no layer, for an unknown cause. So the zero of these shifts is unsure by about that much, and those from the blank were mostly more negative than the measured ones.", "threshold_shift_of_all_cells_V": {"mean": -0.358, "standard_error": 0.069, "cells": 128, "mean_from_the_stack_with_no_layer": -0.145}, "r2SCAN": {"vacuum_step_hafnia_less_silica_eV": -0.952, "slab_gap_eV": 4.332, "highest_filled_state_shares": {"Si": 0.0, "O": 0.96, "Hf": 0.04, "La": 0.0}, "lowest_empty_state_shares": {"Si": 0.01, "O": 0.3, "Hf": 0.19, "La": 0.5}, "threshold_shift_V": -0.607, "largest_force_left_eV_per_angstrom": 0.044, "dopants": {"La": {"effective_coordination_number": 4.9, "oxygen_bond_angstrom": 2.414, "share_of_its_oxygens_on_Si": 0.68, "share_of_its_oxygens_on_Hf": 0.53}}, "Si_O_Si_bridges": 42, "oxygens_on_one_Si": 12, "O_O_bonds": 0}, "structure_from_the_learned_potentials": {"cell_angstrom": [10.5, 10.5, 28.0], "elements": "Si O Si O Si O Si Si O O O Si O Si O O O Si O O O O Si O Si O O O O Si O O O O O O Si Si Si Si Si O O O O O Si O O O O O O O O O Si O O O Si Si O O O Si O Si O O Si Si O O Hf Hf O O Hf O Hf O O O O Hf Hf O Hf O Hf O O Hf O O O O O Hf O Hf O O O O Hf O O O O Hf O O Hf O O Hf Hf O O Hf O Hf Hf O Hf O O O Hf O O O Hf O O O O O O Hf Hf O O O O La La La La O O O", "tags": "0101000011111101111111011001100100101110100001111000001000010100110100101212211221211221122211122111212111112212111122111222121212212212221212221111111111", "positions_angstrom": [[3.743, 9.258, 7.245], [5.724, 3.928, 10.41], [0.996, 9.025, 6.404], [3.696, 2.213, 10.802], [5.669, 6.847, 7.411], [3.729, 0.395, 7.459], [1.188, 6.043, 6.084], [9.689, 3.949, 5.853], [10.253, 1.13, 14.78], [2.058, 5.019, 11.895], [7.877, 4.807, 15.548], [8.681, 1.342, 9.35], [1.728, 6.912, 9.949], [1.875, 5.315, 10.307], [6.398, 7.084, 8.836], [1.174, 0.4, 12.656], [5.934, 1.167, 15.614], [7.994, 5.675, 12.427], [0.454, 4.64, 9.834], [9.096, 0.228, 10.427], [2.375, 5.102, 14.395], [7.411, 4.105, 12.472], [3.985, 4.706, 6.206], [2.144, 1.096, 15.146], [4.39, 1.898, 12.22], [5.349, 4.508, 5.28], [6.988, 3.467, 7.114], [1.328, 2.877, 13.274], [10.09, 8.83, 12.091], [10.188, 5.199, 8.519], [9.614, 4.097, 7.48], [1.91, 8.489, 13.297], [8.946, 6.193, 8.803], [3.477, 3.138, 6.444], [9.551, 5.758, 12.73], [4.702, 2.614, 8.526], [6.925, 3.166, 11.218], [8.725, 9.458, 11.4], [4.289, 3.403, 9.837], [4.295, 1.884, 7.141], [8.932, 3.586, 15.444], [2.595, 9.152, 6.096], [4.532, 5.652, 7.456], [8.241, 4.316, 5.148], [0.747, 9.041, 8.014], [3.172, 4.562, 9.645], [2.435, 4.071, 13.201], [7.826, 9.885, 12.655], [8.192, 8.382, 10.289], [8.18, 1.117, 6.109], [0.695, 7.567, 5.737], [9.844, 1.242, 8.119], [0.072, 10.287, 5.916], [0.232, 5.026, 5.267], [1.627, 9.367, 10.602], [2.716, 5.594, 5.681], [6.854, 4.629, 5.962], [5.634, 1.477, 6.329], [7.288, 1.22, 8.52], [8.203, 2.634, 10.344], [9.772, 1.103, 6.467], [1.104, 1.41, 13.908], [5.046, 8.304, 6.909], [3.22, 8.6, 8.638], [7.523, 5.989, 10.921], [7.783, 6.946, 9.676], [6.85, 6.189, 6.472], [1.746, 8.44, 9.28], [0.929, 5.877, 7.695], [10.278, 2.436, 5.669], [1.135, 9.355, 12.158], [7.044, 1.832, 7.024], [1.633, 1.121, 18.593], [2.969, 3.076, 20.84], [2.768, 2.945, 18.66], [1.72, 6.568, 22.426], [5.823, 4.823, 22.85], [6.045, 2.05, 12.101], [2.692, 9.936, 18.699], [0.573, 4.819, 22.852], [1.72, 3.07, 22.426], [9.429, 1.387, 19.194], [8.218, 3.07, 20.84], [4.093, 1.288, 19.188], [9.265, 2.871, 16.937], [9.632, 8.318, 21.322], [6.97, 3.071, 22.426], [6.489, 6.628, 17.538], [0.584, 1.09, 16.734], [0.576, 8.319, 22.846], [4.382, 8.322, 21.322], [5.497, 10.072, 21.036], [4.165, 3.004, 17.184], [5.287, 8.259, 17.466], [1.505, 8.272, 18.868], [0.575, 1.321, 22.849], [8.217, 6.574, 20.839], [6.902, 1.362, 18.906], [5.396, 5.323, 15.492], [7.106, 6.727, 15.433], [3.016, 4.824, 22.798], [10.344, 8.34, 17.338], [0.246, 6.567, 21.036], [1.667, 4.761, 18.842], [4.133, 8.353, 19.206], [8.16, 2.481, 14.572], [5.416, 1.324, 17.558], [8.944, 7.721, 15.85], [0.248, 3.071, 21.036], [2.967, 10.07, 20.838], [4.059, 10.088, 17.144], [9.633, 4.819, 21.323], [1.38, 2.99, 17.098], [6.591, 3.527, 17.646], [8.241, 10.251, 18.764], [1.352, 9.666, 16.797], [8.267, 1.324, 22.798], [1.719, 10.069, 22.423], [5.207, 4.999, 17.446], [9.362, 10.327, 17.0], [3.913, 3.273, 13.096], [9.633, 1.321, 21.322], [5.825, 1.321, 22.851], [6.969, 6.572, 22.425], [8.179, 2.997, 18.754], [3.017, 8.321, 22.796], [2.577, 6.57, 18.786], [3.017, 1.323, 22.791], [6.633, 9.712, 17.717], [8.264, 4.822, 22.794], [4.382, 4.822, 21.323], [9.317, 8.514, 19.028], [8.268, 8.321, 22.798], [8.217, 10.072, 20.841], [0.214, 4.589, 17.43], [5.496, 3.071, 21.038], [2.968, 6.571, 20.839], [5.826, 8.324, 22.849], [7.147, 6.564, 13.469], [0.244, 10.07, 21.036], [9.427, 4.605, 19.002], [4.385, 1.321, 21.32], [6.971, 10.071, 22.427], [5.496, 6.573, 21.035], [3.801, 6.689, 17.243], [4.101, 0.567, 13.009], [4.141, 4.835, 19.187], [3.581, 9.756, 14.732], [5.975, 3.379, 14.572], [7.955, 0.073, 14.808], [0.563, 6.461, 14.191], [5.696, 8.314, 15.464], [0.749, 6.514, 17.018], [10.331, 4.395, 15.317]]}, "structure_after_r2SCAN": {"cell_angstrom": [10.5, 10.5, 28.0], "elements": "Si O Si O Si O Si Si O O O Si O Si O O O Si O O O O Si O Si O O O O Si O O O O O O Si Si Si Si Si O O O O O Si O O O O O O O O O Si O O O Si Si O O O Si O Si O O Si Si O O Hf Hf O O Hf O Hf O O O O Hf Hf O Hf O Hf O O Hf O O O O O Hf O Hf O O O O Hf O O O O Hf O O Hf O O Hf Hf O O Hf O Hf Hf O Hf O O O Hf O O O Hf O O O O O O Hf Hf O O O O La La La La O O O", "tags": "0101000011111101111111011001100100101110100001111000001000010100110100101212211221211221122211122111212111112212111122111222121212212212221212221111111111", "positions_angstrom": [[3.743, 9.258, 7.245], [5.715, 3.99, 10.362], [0.996, 9.025, 6.404], [3.653, 2.299, 10.77], [5.669, 6.847, 7.411], [3.729, 0.395, 7.459], [1.188, 6.043, 6.084], [9.689, 3.949, 5.853], [10.257, 1.155, 14.694], [2.088, 5.044, 11.867], [7.878, 4.836, 15.459], [8.679, 1.377, 9.344], [1.706, 6.93, 9.943], [1.872, 5.334, 10.288], [6.398, 7.084, 8.836], [1.168, 0.46, 12.562], [5.916, 1.156, 15.523], [7.997, 5.695, 12.393], [0.457, 4.641, 9.828], [9.08, 0.275, 10.431], [2.386, 5.14, 14.368], [7.394, 4.136, 12.438], [3.985, 4.706, 6.206], [2.153, 1.089, 15.066], [4.378, 1.946, 12.157], [5.349, 4.508, 5.28], [6.988, 3.467, 7.114], [1.345, 2.911, 13.234], [10.073, 8.884, 12.068], [10.188, 5.199, 8.519], [9.614, 4.097, 7.48], [1.898, 8.54, 13.245], [8.946, 6.193, 8.803], [3.477, 3.138, 6.444], [9.559, 5.766, 12.662], [4.702, 2.614, 8.526], [6.914, 3.218, 11.169], [8.704, 9.482, 11.364], [4.279, 3.459, 9.801], [4.295, 1.884, 7.141], [8.929, 3.613, 15.344], [2.595, 9.152, 6.096], [4.532, 5.652, 7.456], [8.241, 4.316, 5.148], [0.747, 9.041, 8.014], [3.165, 4.614, 9.584], [2.447, 4.103, 13.181], [7.759, 9.872, 12.593], [8.212, 8.408, 10.236], [8.18, 1.117, 6.109], [0.695, 7.567, 5.737], [9.844, 1.242, 8.119], [0.072, 10.287, 5.916], [0.232, 5.026, 5.267], [1.618, 9.397, 10.566], [2.716, 5.594, 5.681], [6.854, 4.629, 5.962], [5.634, 1.477, 6.329], [7.288, 1.22, 8.52], [8.199, 2.692, 10.298], [9.772, 1.103, 6.467], [1.118, 1.434, 13.841], [5.046, 8.304, 6.909], [3.22, 8.6, 8.638], [7.512, 6.012, 10.897], [7.79, 6.963, 9.66], [6.85, 6.189, 6.472], [1.743, 8.448, 9.272], [0.929, 5.877, 7.695], [10.278, 2.436, 5.669], [1.117, 9.407, 12.113], [7.044, 1.832, 7.024], [1.598, 1.145, 18.498], [2.892, 3.105, 20.729], [2.731, 2.975, 18.548], [1.643, 6.597, 22.316], [5.746, 4.851, 22.739], [6.029, 2.088, 12.019], [2.643, 9.946, 18.591], [0.496, 4.848, 22.742], [1.643, 3.099, 22.316], [9.378, 1.426, 19.087], [8.141, 3.098, 20.73], [4.044, 1.3, 19.076], [9.237, 2.896, 16.838], [9.555, 8.347, 21.211], [6.893, 3.099, 22.316], [6.466, 6.649, 17.466], [0.569, 1.108, 16.651], [0.499, 8.348, 22.736], [4.305, 8.351, 21.211], [5.42, 10.101, 20.926], [4.14, 3.02, 17.077], [5.263, 8.278, 17.388], [1.453, 8.289, 18.804], [0.498, 1.349, 22.738], [8.14, 6.602, 20.729], [6.864, 1.4, 18.769], [5.389, 5.362, 15.403], [7.115, 6.752, 15.376], [2.939, 4.852, 22.688], [10.325, 8.365, 17.275], [0.169, 6.596, 20.926], [1.615, 4.778, 18.756], [4.081, 8.379, 19.1], [8.157, 2.502, 14.481], [5.362, 1.322, 17.459], [8.946, 7.744, 15.766], [0.171, 3.099, 20.925], [2.89, 10.098, 20.728], [4.034, 10.088, 17.035], [9.556, 4.847, 21.212], [1.348, 3.017, 17.003], [6.57, 3.584, 17.511], [8.208, 10.285, 18.666], [1.329, 9.682, 16.741], [8.19, 1.353, 22.687], [1.642, 10.098, 22.313], [5.17, 5.037, 17.349], [9.342, 10.352, 16.909], [3.921, 3.298, 13.072], [9.556, 1.35, 21.212], [5.748, 1.349, 22.741], [6.892, 6.6, 22.314], [8.132, 3.035, 18.639], [2.94, 8.349, 22.686], [2.521, 6.587, 18.672], [2.94, 1.351, 22.681], [6.599, 9.719, 17.657], [8.187, 4.85, 22.684], [4.305, 4.85, 21.212], [9.271, 8.543, 18.938], [8.191, 8.35, 22.688], [8.14, 10.101, 20.73], [0.178, 4.617, 17.347], [5.419, 3.1, 20.927], [2.89, 6.6, 20.729], [5.748, 8.352, 22.738], [7.163, 6.612, 13.416], [0.167, 10.098, 20.926], [9.372, 4.64, 18.897], [4.308, 1.349, 21.21], [6.894, 10.1, 22.317], [5.419, 6.601, 20.924], [3.778, 6.719, 17.147], [4.088, 0.588, 12.891], [4.083, 4.86, 19.076], [3.654, 9.742, 14.609], [5.972, 3.391, 14.532], [7.95, 0.084, 14.736], [0.566, 6.499, 14.124], [5.715, 8.346, 15.39], [0.743, 6.541, 16.944], [10.325, 4.423, 15.231]]}, "run_times": ["melt and quench of 2 cells with the learned potential PET-MAD, 64 runs (154 atoms): 1,943 to 4,357 s each on 4 vCPUs (AMD EPYC, Intel Xeon).", "r²SCAN relaxation, 128 runs (154 atoms): 103 to 865 s each on 16 vCPUs (AMD EPYC, Intel Xeon).", "HSE06 single point, 4 runs (154 atoms): 361 to 417 s each on 16 vCPUs (AMD EPYC)."]}